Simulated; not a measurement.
{"formula": "MnSbSe2", "space_group": "P2_1/m", "property": "electric field gradients and quadrupole couplings", "method": {"name": "r²SCAN+rVV10", "program": "dft", "known_error": "In our tests on 74 crystals, none a known magnet or with a U, 83 quadrupole couplings lay typically 10% from the measured ones, but small ones can be far off, and in four salts with nearly degenerate d orbitals Fe's Mössbauer splittings were mostly 1.6 to 3 times too large."}, "notes": ["The gradients are for atoms at rest. Vzz is the tensor's principal value of largest size. A coupling is the size of eQVzz/h, for the isotope's tabulated quadrupole moment Q (Stone, IAEA, INDC(NDS)-0833, 2021). A site's number counts its element's sites in the structure's order.", "Spin–orbit coupling is left out, which can move the gradients at and beside Sb. In our tests it moved some heavy elements' by next to nothing, and Bi's in Bi₂Se₃ by over half.", "The gradients are those of the magnetic state, whose order, uneven filling of the orbitals or slight distortion can give a site a gradient or an asymmetry that the structure's symmetry forbids. Where it makes a site's atoms differ, the largest is given. An NQR line leaves out the hyperfine field of that order, which would split it.", "The remaining notes are on the crystal's structure and ground state.", "Without a U, r²SCAN+rVV10 can turn an insulating sulfide or selenide with moments into a metal, as r²SCAN did GaV₄S₈ in our tests, though most such metals had no gap in HSE06 either.", "r²SCAN+rVV10 can give a metal moments that are too large, or that the real one lacks, and can choose the wrong order."], "caution": "Some of these results are doubtful; see the notes after them.", "structure": {"cell": {"a": 6.181, "b": 3.885, "c": 8.464, "beta": 102.28}, "sites": [["Mn", "2e", 0.2146, 0.25, 0.4925], ["Sb", "2e", 0.3461, 0.25, 0.0359], ["Se", "2e", 0.5404, 0.25, 0.3466], ["Se", "2e", 0.9648, 0.25, 0.6849]], "relaxed_in": "r²SCAN+rVV10", "starting_structure": "a calculated one from the Alexandria database"}, "values": {"sites": {"Mn": {"Vzz_1e21_V_per_m2": 1.42, "asymmetry": 0.92, "isotope": "55Mn", "quadrupole_coupling_size_MHz": 11.3, "highest_NQR_line_MHz": 3.04}, "Sb": {"Vzz_1e21_V_per_m2": 26.0, "asymmetry": 0.3, "Vzz_axis": "towards a neighbouring Se", "isotope": "121Sb", "quadrupole_coupling_size_MHz": 341, "highest_NQR_line_MHz": 101}, "Se1": {"Vzz_1e21_V_per_m2": 18.1, "asymmetry": 0.28}, "Se2": {"Vzz_1e21_V_per_m2": -1.17, "asymmetry": 0.07}}}, "ground_state": {"method": "r²SCAN+rVV10", "program": "dft", "energy_above_hull_meV_per_atom": 87, "magnetic_order": "antiferromagnetic"}, "notes_on_the_results": {"notes": ["By Löwdin's projections, Sb's p orbital along the axis of Vzz holds 0.80 electrons, and the two across it 1.05 each on average. These counts move charge from anions to cations, so they compare only between sites with like neighbours, and to about 0.03 electron. In our tests such counts followed large changes of a gradient, but not always those of about 10%.", "At Mn, Se1 and Se2, a coarser mesh of k-points may change the gradient by up to a quarter, or by 0.04 × 10²¹ V/m² where it is small.", "Where the asymmetry is near 1, Vzz's sign and axis say little.", "The remaining notes are on the crystal's structure and ground state.", "Against the structure on which the magnetic orders were first compared, the lowest one's relaxation strains the crystal by up to 1.4% and shifts atoms by up to 0.07 Å."]}, "run_times": {"this_property": ["r²SCAN+rVV10 single point with electric field gradients, 2 runs (16 atoms, spin-polarised): 76 s (216 k-points) and 3.0 min (480 k-points) on 16 vCPUs (Intel Xeon).", "r²SCAN+rVV10 single point (16 atoms, 216 k-points, spin-polarised): 60 s on 16 vCPUs (AMD EPYC).", "Together these used 85 vCPU-minutes."]}}